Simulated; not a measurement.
{"formula": "Ca2LaGa4", "space_group": "Immm", "property": "electric field gradients and quadrupole couplings", "method": {"name": "r²SCAN", "program": "dft", "known_error": "In our tests on 74 crystals, 83 quadrupole couplings of various elements lay typically 10% from the measured ones, and within 25% four times in five, though small ones can be far off."}, "notes": ["The gradients are for atoms at rest. Vzz is the tensor's principal value of largest size. A coupling is the size of eQVzz/h, for the isotope's tabulated quadrupole moment Q (Stone, IAEA, INDC(NDS)-0833, 2021). A site's number counts its element's sites in the structure's order."], "caution": "Some of these results are doubtful; see the notes after them.", "values": {"sites": {"Ca": {"Vzz_1e21_V_per_m2": -0.82, "asymmetry": 0.35, "isotope": "43Ca", "quadrupole_coupling_size_MHz": 0.809, "highest_NQR_line_MHz": 0.171}, "La": {"Vzz_1e21_V_per_m2": -3.85, "asymmetry": 0.24, "isotope": "139La", "quadrupole_coupling_size_MHz": 19.2, "highest_NQR_line_MHz": 4.09}, "Ga1": {"Vzz_1e21_V_per_m2": 3.79, "asymmetry": 0.34, "Vzz_axis": "along b", "isotope": "69Ga", "quadrupole_coupling_size_MHz": 15.7, "highest_NQR_line_MHz": 7.98}, "Ga2": {"Vzz_1e21_V_per_m2": -2.01, "asymmetry": 0.84, "Vzz_axis": "along a", "isotope": "69Ga", "quadrupole_coupling_size_MHz": 8.31, "highest_NQR_line_MHz": 4.62}}}, "structure": {"cell": {"a": 4.275, "b": 4.457, "c": 18.625}, "sites": [["Ca", "4i", 0, 0, 0.1857], ["La", "2b", 0, 0.5, 0.5], ["Ga", "4i", 0, 0, 0.3611], ["Ga", "4j", 0.5, 0, 0.4331]], "relaxed_in": "r²SCAN", "starting_structure": "a calculated one from the Alexandria database"}, "ground_state": {"method": "r²SCAN", "program": "dft", "energy_above_hull_meV_per_atom": 0, "magnetic_order": "none"}, "notes_on_the_results": {"notes": ["By Löwdin's projections, Ga1's p orbital along the axis of Vzz holds 0.86 electrons, and the two across it 0.86 each on average; Ga2's p orbital along the axis of Vzz holds 0.77 electrons, and the two across it 0.82 each on average. These counts move charge from anions to cations, so they compare only between sites with like neighbours, and to about 0.03 electron. In our tests an imbalance of under 0.2 electron followed the gradient poorly.", "At Ca and La, a coarser mesh of k-points may change the gradient by up to a quarter, or by 0.04 × 10²¹ V/m² where it is small.", "Where the asymmetry is near 1, Vzz's sign and axis say little."]}, "run_times": {"this_property": ["r²SCAN single point with electric field gradients, 2 runs (7 atoms): 15 s (1,125 k-points) and 25 s (2,352 k-points) on 16 vCPUs (AMD EPYC).", "r²SCAN single point (7 atoms, 512 k-points): 34 s on 4 vCPUs (AMD EPYC).", "Together these used 13 vCPU-minutes."]}}